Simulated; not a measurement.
{"formula": "NaSr2AcF8", "space_group": "Pmmm", "property": "spin–orbit splittings at the band edges", "method": {"name": "r²SCAN with spin–orbit coupling", "program": "dft", "known_error": "In our tests on 11 semiconductors with no atom heavier than tellurium, r²SCAN's split-off energies were typically 5% under the measured ones (in Carrier and Wei, arXiv:cond-mat/0403409), while its gaps are usually too narrow, and its spin splittings have had only one test against measurement (Sakano et al., arXiv:1205.3005)."}, "notes": ["The bands, and so the gap, were made self-consistent with spin–orbit coupling, with no atom moved.", "The crystal has an inversion, which with time reversal keeps every level twofold, so no band's spins are split.", "Coordinates of k are in the reciprocal axes of the conventional cell.", "The remaining notes are on the crystal's structure and ground state.", "The gap of a halide in r²SCAN is typically 25 to 35% too narrow, by our tests."], "values": {"r²SCAN_gap_without_the_coupling_eV": 6.5, "r²SCAN_gap_with_the_coupling_eV": 6.5, "valence_top_at": "zone-boundary point k = (0.5, 0, 0.5)", "conduction_bottom_at": "Γ", "valence_spin_splitting_meV": 0, "valence_spin_splitting_coefficient_α_eV_Å": 0, "conduction_spin_splitting_meV": 0, "conduction_spin_splitting_coefficient_α_eV_Å": 0}, "structure": {"cell": {"a": 4.152, "b": 5.796, "c": 8.232}, "sites": [["Na", "1a", 0, 0, 0], ["Sr", "2t", 0.5, 0.5, 0.2286], ["Ac", "1c", 0, 0, 0.5], ["F", "2o", 0.5, 0.2492, 0], ["F", "2p", 0.5, 0.249, 0.5], ["F", "4u", 0, 0.2555, 0.2611]], "relaxed_in": "r²SCAN", "starting_structure": "a calculated one from the Alexandria database"}, "ground_state": {"method": "r²SCAN", "program": "dft", "energy_above_hull_meV_per_atom": 70, "magnetic_order": "none"}, "notes_on_the_results": {"notes": ["Without the coupling, neither edge is a threefold level that lies clear of the other bands, so no split-off energy is given."]}, "run_times": {"this_property": ["r²SCAN+SOC single point with band energies (12 atoms, 48 k-points, with a search for the band edges over many further k-points): 2.6 min on 16 vCPUs (Intel Xeon)."]}}